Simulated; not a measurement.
{"formula": "Sc3ZrPt2", "space_group": "Pmc2_1", "property": "electric field gradients and quadrupole couplings", "method": {"name": "r²SCAN", "program": "dft", "known_error": "These runs use's own PAW data, which differ from the ground state's."}, "notes": ["The gradients are for atoms at rest. Vzz is the tensor's principal value of largest size. A coupling is the size of eQVzz/h, for the isotope's tabulated quadrupole moment Q (Stone, IAEA, INDC(NDS)-0833, 2021). A site's number counts its element's sites in the structure's order.", "Spin–orbit coupling is left out, which can move the gradients at and beside Pt. In our tests it moved some heavy elements' by next to nothing, and Bi's in Bi₂Se₃ by over half."], "caution": "Some of these results are doubtful; see the notes after them.", "values": {"sites": {"Sc1": {"Vzz_1e21_V_per_m2": -0.85, "asymmetry": 0.7, "isotope": "45Sc", "quadrupole_coupling_size_MHz": 4.54, "highest_NQR_line_MHz": 0.923}, "Sc2": {"Vzz_1e21_V_per_m2": 1.74, "asymmetry": 0.65, "isotope": "45Sc", "quadrupole_coupling_size_MHz": 9.24, "highest_NQR_line_MHz": 1.89}, "Sc3": {"Vzz_1e21_V_per_m2": -2.02, "asymmetry": 0.5, "isotope": "45Sc", "quadrupole_coupling_size_MHz": 10.7, "highest_NQR_line_MHz": 2.24}, "Zr": {"Vzz_1e21_V_per_m2": -3.41, "asymmetry": 0.64, "isotope": "91Zr", "quadrupole_coupling_size_MHz": 14.5, "highest_NQR_line_MHz": 4.07}, "Pt1": {"Vzz_1e21_V_per_m2": 16.5, "asymmetry": 0.79, "Vzz_axis": "at 43° to its shortest bond (to Sc)"}, "Pt2": {"Vzz_1e21_V_per_m2": 19.1, "asymmetry": 0.53, "Vzz_axis": "at 15° to its shortest bond (to Sc)"}}}, "structure": {"cell": {"a": 4.523, "b": 8.252, "c": 6.548}, "sites": [["Sc", "2a", 0, 0.0758, 0], ["Sc", "2a", 0, 0.3266, 0.3648], ["Sc", "2b", 0.5, 0.1681, 0.6595], ["Zr", "2b", 0.5, 0.4237, 0.0204], ["Pt", "2a", 0, 0.3468, 0.7761], ["Pt", "2b", 0.5, 0.1562, 0.2514]], "relaxed_in": "r²SCAN", "starting_structure": "a calculated one from the Alexandria database"}, "ground_state": {"method": "r²SCAN", "program": "dft", "energy_above_hull_meV_per_atom": 18, "magnetic_order": "none"}, "notes_on_the_results": {"notes": ["By Löwdin's projections in the DFT code, Pt1's d orbitals hold 8.92 electrons, and dxy + dx²−y² − (dxz + dyz)/2 − dz² is −0.04, with z along the axis of Vzz; Pt2's d orbitals hold 8.94 electrons, and dxy + dx²−y² − (dxz + dyz)/2 − dz² is −0.01, with z along the axis of Vzz. These counts move charge from anions to cations, so they compare only between sites with like neighbours, and to about 0.03 electron. A positive imbalance makes Vzz more positive, but uneven p orbitals, which aren't counted, often outweigh it.", "The gradient at Pt1 and Pt2 is what is left of large parts that cancel.", "At Sc1, Sc2, Sc3 and Zr, a coarser mesh of k-points may change the gradient by up to a quarter, or by 0.04 × 10²¹ V/m² where it is small.", "We haven't compared a gradient at Pt1 and Pt2 with measurement, so the known error doesn't cover it."]}, "run_times": {"this_property": ["r²SCAN single point with electric field gradients (12 atoms, 792 k-points): 2.8 min on 4 vCPUs (Intel Xeon).", "r²SCAN single point with electric field gradients on a coarser k-mesh as a check (12 atoms, 360 k-points): 2.4 min on 4 vCPUs (Intel Xeon).", "r²SCAN single point (12 atoms, 360 k-points): 22 s on 16 vCPUs (AMD EPYC).", "Together these used 27 vCPU-minutes."]}}